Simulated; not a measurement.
{"material": "amorphous SiO₂/largely crystalline HfO₂ with an oxide layer of 50% Lu and 50% V", "family": "dipole layers between amorphous silica and largely crystalline hafnia", "design": {"dopant": "V", "codopant": "Lu", "share": 50}, "added_cations_1e14_per_cm2": {"Lu": 3.63, "V": 3.63}, "method": "Learned potentials made this structure. NEP89 quenched the two films, and PET-MAD relaxed them, and then, with every mass set to 25 u, melted the middle of the stack at 5000 K, held it at 3200 K for 4.5 ps, cooled it to 1400 K in 9 ps and then to 100 K, and relaxed it. r²SCAN at 500 eV (PAW, Γ point, dipole correction) then relaxed it for up to 12 steps, towards 0.12 eV/Å. Atoms tagged 0 stayed where the potentials put them, and those tagged 2 moved as one body. The undoped stacks' and crystalline oxides' values were calculated beforehand in the DFT code, with the same PAW files. A threshold shift is the vacuum step of a blank, which is the same stack with a layer of HfO₂, less this stack's.", "check_against_measurements": "This method missed its check: for six elements, differences between mean shifts were 0.32 V off, where 0.25 was allowed and predicting no change gives 0.44. That supports a large change's direction, and not its size. The other quantities are unchecked. No measured shift was compared for Lu. No measured shift was compared for V.", "limits": "There is no silicon channel, gate metal or fixed charge, and the layer was put at the interface by hand. The potentials have no explicit long-range electrostatics. PET-MAD's energies favour large dipoles more than r²SCAN's do, so it probably exaggerates differences between layers. The slab's free faces can set its gap. The melt's height is fixed by an assumed volume for each oxide, which the added thickness mostly repeats.", "note": "This is one small glass. Its step scatters from glass to glass by 0.6 to 1.2 V, depending on the layer, so only the mean of many is a prediction. A state's shares are as the DFT code divides it among the atoms, and another division would give other shares.", "zero_of_the_shifts": "The blank only adds HfO₂ to HfO₂, which should shift nothing, yet its vacuum step lies 0.26 ± 0.05 V from that of the stack with no layer, for an unknown cause. So the zero of these shifts is unsure by about that much, and those from the blank were mostly more negative than the measured ones. This layer's mean shift is negative from the blank and positive from the stack with no layer, so the calculation doesn't show which way it moves a threshold.", "threshold_shift_of_all_cells_V": {"mean": -0.132, "standard_error": 0.076, "cells": 128, "mean_from_the_stack_with_no_layer": 0.132}, "r2SCAN": {"vacuum_step_hafnia_less_silica_eV": -1.827, "slab_gap_eV": 1.252, "highest_filled_state_shares": {"O": 0.9, "Si": 0.03, "Hf": 0.0, "V": 0.0, "Lu": 0.06}, "lowest_empty_state_shares": {"O": 0.23, "Si": 0.0, "Hf": 0.03, "V": 0.74, "Lu": 0.0}, "threshold_shift_V": -0.002, "largest_force_left_eV_per_angstrom": 1.552, "dopants": {"Lu": {"effective_coordination_number": 5.24, "oxygen_bond_angstrom": 2.188, "share_of_its_oxygens_on_Si": 0.31, "share_of_its_oxygens_on_Hf": 0.5}, "V": {"effective_coordination_number": 3.96, "oxygen_bond_angstrom": 1.727, "share_of_its_oxygens_on_Si": 0.06, "share_of_its_oxygens_on_Hf": 0.71}}, "Si_O_Si_bridges": 44, "oxygens_on_one_Si": 8, "O_O_bonds": 0}, "structure_from_the_learned_potentials": {"cell_angstrom": [10.5, 10.5, 29.0], "elements": "O O Si O O Si O O O O Si Si O Si O O Si Si Si O Si O O O Si Si O O O O Si Si O O O O Si O O O O O Si O Si Si O Si O O O O Si O O O O O O O O Si O Si Si Si O O Si O O O O O Hf O O O O O O Hf Hf Hf Hf O Hf Hf O O O O O O O Hf O Hf O O O O O O Hf O Hf Hf O O Hf O Hf O O O O O Hf Hf Hf O O Hf O O O Hf O O O Hf Hf O O Hf O O O O Hf Hf O O O O V V O O Lu O Lu V O V O Lu O O O O Lu O O O O O", "tags": "100111001101111001110010100101000110100000010100001100010110011111110101211221212111122111112222212112211222112221221111111122221112212212112222111111111111111111111111", "positions_angstrom": [[9.332, 4.065, 18.275], [4.109, 6.675, 7.188], [1.584, 4.051, 7.712], [9.193, 10.021, 11.8], [5.378, 4.716, 14.275], [2.743, 3.226, 9.948], [2.352, 7.379, 5.435], [8.678, 5.124, 7.329], [2.4, 1.694, 9.5], [9.098, 3.536, 9.501], [1.629, 8.667, 6.156], [8.259, 6.358, 12.26], [6.205, 3.459, 10.62], [1.969, 8.567, 9.404], [6.588, 9.421, 12.231], [1.655, 8.47, 7.782], [7.398, 9.168, 8.245], [3.536, 6.739, 11.127], [7.667, 10.172, 11.261], [1.947, 3.983, 13.763], [3.836, 0.393, 6.013], [2.869, 3.189, 7.244], [2.504, 6.172, 12.213], [0.127, 3.354, 7.547], [1.364, 5.157, 12.733], [7.943, 5.652, 5.965], [7.91, 9.407, 5.145], [0.779, 8.833, 10.545], [6.96, 10.434, 7.324], [2.702, 7.185, 9.816], [5.672, 6.67, 7.608], [6.789, 10.482, 5.704], [5.194, 10.15, 5.463], [3.074, 9.721, 9.596], [4.375, 8.004, 11.713], [5.534, 3.272, 6.37], [10.239, 8.763, 11.827], [0.074, 8.82, 5.668], [6.182, 8.06, 8.304], [6.534, 6.389, 6.277], [7.602, 4.289, 5.092], [2.514, 9.981, 5.761], [3.943, 3.288, 6.014], [4.854, 1.084, 10.194], [9.007, 8.393, 5.87], [5.796, 8.032, 12.489], [3.984, 0.674, 7.619], [2.973, 6.073, 6.182], [8.116, 2.613, 6.995], [3.692, 1.853, 5.26], [9.363, 2.729, 12.158], [1.692, 4.264, 9.302], [9.042, 3.619, 7.843], [3.614, 4.779, 5.36], [7.008, 1.477, 5.059], [4.628, 5.612, 10.82], [8.846, 6.849, 5.318], [2.783, 3.329, 11.506], [8.301, 5.036, 11.38], [8.65, 8.45, 7.469], [5.913, 5.393, 8.576], [3.624, 0.675, 9.2], [7.21, 1.201, 11.29], [9.428, 3.913, 11.095], [5.797, 1.985, 11.21], [5.305, 4.552, 9.826], [0.328, 4.727, 11.571], [4.156, 3.605, 9.249], [7.038, 2.917, 5.829], [7.695, 9.597, 9.746], [1.665, 5.462, 6.933], [8.509, 6.18, 13.842], [0.458, 6.015, 23.934], [9.51, 0.636, 18.227], [8.023, 4.009, 19.815], [8.098, 7.757, 21.926], [5.378, 0.761, 22.121], [0.376, 3.17, 15.926], [8.143, 2.505, 23.88], [6.824, 9.698, 20.009], [0.453, 2.516, 23.94], [5.42, 9.386, 18.463], [10.135, 5.93, 18.429], [0.217, 2.224, 17.621], [9.816, 7.276, 14.903], [0.451, 9.518, 23.941], [6.851, 4.256, 23.507], [8.007, 7.972, 19.851], [8.319, 8.578, 15.198], [0.485, 8.611, 16.216], [3.382, 6.242, 15.295], [7.008, 10.16, 17.433], [8.098, 4.254, 21.922], [8.143, 9.502, 23.886], [5.378, 4.261, 22.117], [1.6, 7.767, 23.512], [0.128, 0.763, 22.124], [8.22, 0.678, 19.821], [2.848, 7.772, 21.925], [1.066, 1.201, 13.645], [5.467, 7.69, 14.051], [8.098, 0.753, 21.928], [5.378, 7.764, 22.119], [9.246, 2.416, 20.349], [2.582, 4.365, 19.686], [0.126, 7.766, 22.125], [4.262, 2.512, 22.407], [6.849, 7.757, 23.51], [5.347, 2.872, 17.167], [3.895, 6.153, 20.236], [1.598, 0.766, 23.515], [8.148, 6.001, 23.881], [9.514, 2.51, 22.409], [1.587, 8.703, 19.329], [5.702, 2.509, 23.934], [2.894, 9.518, 23.885], [6.917, 2.222, 19.429], [3.806, 1.752, 15.204], [0.98, 10.154, 14.884], [5.022, 5.934, 18.305], [0.24, 9.459, 18.018], [3.328, 4.884, 17.894], [6.304, 4.709, 19.133], [7.722, 10.395, 15.61], [2.849, 4.264, 21.921], [2.899, 6.016, 23.876], [2.896, 2.519, 23.883], [9.516, 6.01, 22.408], [4.241, 9.795, 16.791], [9.395, 9.501, 20.266], [1.44, 2.973, 18.891], [9.512, 9.513, 22.412], [6.847, 0.756, 23.512], [5.79, 6.222, 16.476], [5.705, 6.01, 23.931], [4.266, 6.013, 22.403], [4.782, 0.816, 18.818], [0.128, 4.261, 22.123], [8.835, 5.99, 20.133], [9.371, 7.841, 18.309], [1.603, 4.264, 23.51], [4.261, 9.513, 22.41], [5.701, 9.509, 23.938], [2.849, 0.77, 21.928], [5.841, 0.123, 14.75], [6.782, 6.906, 11.928], [5.009, 6.212, 14.954], [3.035, 7.92, 19.852], [5.115, 2.109, 12.695], [10.477, 6.033, 16.469], [2.87, 2.167, 13.163], [3.831, 7.743, 18.318], [9.738, 2.315, 14.151], [4.219, 0.059, 15.306], [9.384, 7.407, 11.685], [5.257, 2.398, 18.76], [0.284, 8.758, 13.423], [5.796, 2.666, 14.756], [3.014, 9.865, 14.337], [4.099, 9.207, 20.246], [1.233, 5.887, 19.509], [4.18, 3.046, 20.027], [1.686, 4.951, 15.678], [1.228, 0.489, 16.999], [7.729, 1.979, 14.99], [0.695, 6.011, 13.983], [6.35, 7.522, 18.822], [9.661, 0.425, 15.261]]}, "structure_after_r2SCAN": {"cell_angstrom": [10.5, 10.5, 29.0], "elements": "O O Si O O Si O O O O Si Si O Si O O Si Si Si O Si O O O Si Si O O O O Si Si O O O O Si O O O O O Si O Si Si O Si O O O O Si O O O O O O O O Si O Si Si Si O O Si O O O O O Hf O O O O O O Hf Hf Hf Hf O Hf Hf O O O O O O O Hf O Hf O O O O O O Hf O Hf Hf O O Hf O Hf O O O O O Hf Hf Hf O O Hf O O O Hf O O O Hf Hf O O Hf O O O O Hf Hf O O O O V V O O Lu O Lu V O V O Lu O O O O Lu O O O O O", "tags": "100111001101111001110010100101000110100000010100001100010110011111110101211221212111122111112222212112211222112221221111111122221112212212112222111111111111111111111111", "positions_angstrom": [[9.05, 3.935, 17.829], [4.109, 6.675, 7.188], [1.584, 4.051, 7.712], [9.223, 10.026, 11.785], [5.509, 4.571, 13.838], [2.788, 3.255, 9.948], [2.352, 7.379, 5.435], [8.678, 5.124, 7.329], [2.496, 1.678, 9.642], [9.087, 3.493, 9.472], [1.629, 8.667, 6.156], [8.276, 6.461, 12.027], [6.254, 3.466, 10.589], [2.022, 8.577, 9.371], [6.572, 9.492, 12.163], [1.655, 8.47, 7.782], [7.398, 9.168, 8.245], [3.546, 6.731, 11.09], [7.712, 10.187, 11.22], [1.911, 3.856, 13.693], [3.836, 0.393, 6.013], [2.869, 3.189, 7.244], [2.54, 6.139, 12.182], [0.127, 3.354, 7.547], [1.424, 5.047, 12.611], [7.943, 5.652, 5.965], [7.91, 9.407, 5.145], [0.84, 8.931, 10.478], [6.96, 10.434, 7.324], [2.691, 7.169, 9.795], [5.672, 6.67, 7.608], [6.789, 10.482, 5.704], [5.194, 10.15, 5.463], [3.158, 9.698, 9.58], [4.368, 8.024, 11.638], [5.534, 3.272, 6.37], [10.291, 8.794, 11.72], [0.074, 8.82, 5.668], [6.182, 8.06, 8.304], [6.534, 6.389, 6.277], [7.602, 4.289, 5.092], [2.514, 9.981, 5.761], [3.943, 3.288, 6.014], [4.988, 1.051, 10.088], [9.007, 8.393, 5.87], [5.832, 8.061, 12.324], [3.984, 0.674, 7.619], [2.973, 6.073, 6.182], [8.116, 2.613, 6.995], [3.692, 1.853, 5.26], [9.28, 2.78, 12.105], [1.714, 4.246, 9.293], [9.042, 3.619, 7.843], [3.614, 4.779, 5.36], [7.008, 1.477, 5.059], [4.657, 5.614, 10.815], [8.846, 6.849, 5.318], [2.809, 3.497, 11.5], [8.32, 5.093, 11.234], [8.65, 8.45, 7.469], [5.913, 5.393, 8.576], [3.688, 0.659, 9.198], [7.319, 1.231, 11.196], [9.418, 3.933, 11.025], [5.889, 1.965, 11.112], [5.336, 4.557, 9.823], [0.342, 4.679, 11.467], [4.196, 3.594, 9.241], [7.038, 2.917, 5.829], [7.754, 9.576, 9.732], [1.665, 5.462, 6.933], [8.429, 6.363, 13.629], [0.122, 5.798, 23.416], [9.068, 0.45, 17.562], [7.703, 3.808, 19.33], [7.762, 7.539, 21.407], [5.042, 0.544, 21.602], [0.385, 3.101, 15.83], [7.806, 2.287, 23.362], [6.397, 9.379, 19.799], [0.117, 2.298, 23.421], [5.044, 9.201, 18.158], [9.906, 5.772, 18.077], [-0.103, 2.118, 17.426], [9.852, 7.255, 14.706], [0.115, 9.3, 23.422], [6.514, 4.038, 22.989], [7.657, 7.749, 19.344], [8.43, 8.642, 15.335], [0.602, 8.501, 15.976], [3.597, 6.006, 15.156], [6.804, 10.194, 17.505], [7.762, 4.036, 21.404], [7.806, 9.284, 23.368], [5.041, 4.044, 21.599], [1.264, 7.549, 22.993], [-0.208, 0.546, 21.605], [7.709, 0.396, 19.202], [2.512, 7.555, 21.406], [1.132, 1.147, 13.449], [5.59, 7.583, 13.874], [7.762, 0.535, 21.409], [5.041, 7.547, 21.601], [8.89, 2.126, 19.753], [2.295, 4.209, 19.292], [-0.21, 7.548, 21.606], [3.926, 2.294, 21.888], [6.513, 7.539, 22.992], [5.237, 2.909, 16.773], [3.646, 5.933, 19.748], [1.262, 0.548, 22.996], [7.811, 5.783, 23.362], [9.177, 2.293, 21.891], [1.234, 8.482, 18.983], [5.365, 2.292, 23.416], [2.558, 9.3, 23.367], [6.494, 2.08, 19.093], [3.865, 1.616, 15.005], [1.092, 10.11, 14.711], [4.775, 5.718, 17.727], [-0.028, 9.318, 17.681], [3.018, 4.616, 17.44], [5.986, 4.613, 18.774], [7.889, 10.466, 15.728], [2.513, 4.046, 21.403], [2.563, 5.799, 23.357], [2.56, 2.302, 23.365], [9.179, 5.792, 21.89], [4.095, 9.498, 16.324], [9.034, 9.349, 19.688], [1.058, 2.813, 18.773], [9.175, 9.295, 21.894], [6.511, 0.539, 22.994], [6.028, 5.821, 16.124], [5.369, 5.792, 23.413], [3.93, 5.795, 21.885], [4.402, 0.711, 18.239], [-0.209, 4.043, 21.605], [8.531, 5.794, 19.696], [9.101, 7.62, 17.879], [1.267, 4.046, 22.991], [3.925, 9.296, 21.892], [5.364, 9.292, 23.42], [2.512, 0.553, 21.41], [6.056, 0.106, 14.69], [6.838, 7.045, 11.597], [5.195, 6.008, 14.64], [2.666, 7.622, 19.364], [5.166, 2.0, 12.573], [10.449, 5.945, 16.21], [2.936, 2.078, 12.991], [3.432, 7.465, 17.83], [9.85, 2.287, 14.008], [4.337, -0.061, 14.945], [9.464, 7.436, 11.478], [4.918, 2.276, 18.313], [0.347, 8.712, 13.298], [5.908, 2.572, 14.622], [3.148, 9.923, 13.845], [3.717, 8.976, 19.751], [1.043, 5.818, 19.14], [3.857, 2.855, 19.588], [1.726, 4.855, 15.57], [1.045, 0.398, 16.913], [7.874, 2.014, 15.06], [0.692, 5.923, 13.823], [6.004, 7.368, 18.268], [9.774, 0.353, 14.946]]}, "run_times": ["melt and quench of 2 cells with the learned potential PET-MAD, 64 runs (168 atoms): 2,407 to 5,410 s each on 4 vCPUs (AMD EPYC, Intel Xeon).", "r²SCAN relaxation, 128 runs (168 atoms): 108 to 1,601 s each on 16 vCPUs (AMD EPYC, Intel Xeon).", "HSE06 single point, 4 runs (168 atoms): 664 to 1,218 s each on 16 vCPUs (AMD EPYC, Intel Xeon)."]}